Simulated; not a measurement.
{"formula": "K2Zn(CN)4", "space_group": "Fd-3m", "property": "the elastic constants, and the bulk, shear and Young's moduli", "method": {"name": "small strains, starting from the crystal as relaxed in vdW-DF2", "program": "VASP 6.6.1", "run_in": "vdW-DF2", "as_run": ["VASP strained the relaxed crystal, in vdW-DF2."], "in_general": "The cell is strained slightly along each independent direction, its atoms are relaxed, and the elastic constants are read from the stresses, in the ground state's own method and magnetic order. The moduli are Hill's means for a dense polycrystal at 0 K. They say how a perfect crystal gives at first, and nothing of when it yields or breaks. Our DFT code, VASP or ABINIT gives the forces and stresses, and our own scripts fit the constants to them. Outside our DFT code they also relax the atoms, and they correct VASP's stress for its cutoff."}, "notes": ["VASP strained the relaxed crystal, in vdW-DF2."], "values": {"bulk_modulus_in_GPa": 20, "shear_modulus_in_GPa": 4, "Young's_modulus_in_GPa": 11}, "structure": {"origin_choice": 2, "cell": {"a": 12.636}, "sites": [["K", "16c", 0, 0, 0], ["Zn", "8b", 0.375, 0.375, 0.375], ["C", "32e", 0.2815, 0.2815, 0.2815], ["N", "32e", 0.2281, 0.2281, 0.2281]], "relaxed_in": "vdW-DF2", "starting_structure": "a calculated one from the Materials Project"}, "notes_on_the_results": {"notes": ["Elastic constants in GPa (atoms relaxed under strains of about 1%): C₁₁ = 26.8, C₁₂ = 16.1, C₄₄ = 3.1.", "A polycrystal, by Hill's mean: bulk modulus 19.6 GPa, shear modulus 3.8 GPa, Young's modulus 10.8 GPa, Poisson's ratio 0.41."]}, "run_times": {"this_calculation": ["The learned potential PET-OMat, finite-difference Hessian to precondition DFT's relaxation, 3 runs (22 atoms): 12 to 16 s each on 4 vCPUs (AMD EPYC), summing to 42 s.", "VASP, vdW-DF2 relaxation in a fixed cell for the elastic constants, 3 runs (22 atoms, 4×4×4 k-mesh): from 1.8 min (2 steps) to 12 min (6 steps) on 32 vCPUs, summing to 25 min.", "Together these used 13 vCPU-hours."]}}